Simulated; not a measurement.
{"formula": "Lu2Ta2O7", "space_group": "Fd-3m", "property": "vacancy", "of": {"defect": "Ta vacancy", "charge": 0}, "method": {"name": "r²SCAN supercell, relaxed in a fixed cell", "program": "dft", "known_error": "In 25 pure metals the vacancy's energy was 0.3 eV from the measured one on average and up to 1.1 eV off; no alloy or metallic compound was checked, and of magnetic compounds only two oxides, whose O vacancies were 0.3 and 0.9 eV too high."}, "notes": ["The values leave out spin–orbit coupling."], "caution": "The crystal's structure or ground state is in some doubt; see the notes after the results.", "structure": {"origin_choice": 2, "cell": {"a": 10.145}, "sites": [["Lu", "16c", 0, 0, 0], ["Ta", "16d", 0.5, 0.5, 0.5], ["O", "8a", 0.125, 0.125, 0.125], ["O", "48f", 0.4015, 0.125, 0.125]], "relaxed_in": "r²SCAN", "starting_structure": "a guess, made by putting other elements into another crystal's structure, and relaxing or resizing it with learned potentials"}, "values": {"formation_energy_with_its_atom_put_in_its_element_eV": null, "element_as": null, "change_of_net_moment_muB": null}, "ground_state": {"method": "r²SCAN", "program": "dft", "energy_above_hull_meV_per_atom": 126, "magnetic_order": "none"}, "notes_on_the_results": {"notes": ["Its energy isn't settled. The crystal itself has a lower form, into which the defect lets it relax. With the atom put back, the supercell of 88 atoms relaxes to 11 meV per atom under the crystal, or 0.98 eV in all. There Ta has moved furthest, by 0.26 Å, and to within 0.1 Å the space group is R-3m. In a supercell of 88 atoms that repeats every 10.1 Å, the calculation gave −0.04 eV for the vacancy, against bcc Ta (space group Im-3m). The vacancy is set against the supercell relaxed without it, which lies 0.98 eV under the undistorted crystal. A lone vacancy's energy in this crystal may be very different, so nothing here counts as a value. A learned potential (PET-OMat) finds the crystal itself ready to distort, as DFT does, so DFT started from the undistorted crystal. Other minima weren't looked for, and one may be lower.", "The remaining notes are on the crystal's structure and ground state.", "The ground state's bands, in r²SCAN, touch or overlap only slightly, and that functional can close a real gap."]}, "run_times": {"this_property": ["The learned potential PET-OMat, relaxations of a supercell with a vacancy (87 atoms, 1 defect position): 69 s on 16 vCPUs (AMD EPYC).", "r²SCAN relaxation in a fixed cell, 2 runs (3×3×3 k-mesh): 62 s (87 atoms, 8 steps) and 1.8 min (88 atoms, 10 steps) on 16 vCPUs (Intel Xeon).", "r²SCAN single point, 4 runs: from 71 s (87 atoms, 3×3×3 k-mesh, spin-polarised) to 88 s (87 atoms, 128 k-points) on 16 vCPUs (Intel Xeon), summing to 5.3 min.", "r²SCAN single point, 2 runs (22 atoms): 24 s (108 k-points) and 48 s (8×8×8 k-mesh) on 4 vCPUs (Intel Xeon).", "Together these used 2.5 vCPU-hours.", "Its runs, timed or not, include those on the perfect crystal, but not any shared ones behind its element's energy."]}}